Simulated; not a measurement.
{"formula": "Co2TiSi", "space_group": "Fm-3m", "property": "vacancy", "of": {"defect": "Co vacancy", "charge": 0}, "method": {"name": "r²SCAN supercell, relaxed in a fixed cell", "program": "dft", "known_error": "In 25 pure metals the vacancy's energy was 0.3 eV from the measured one on average and up to 1.1 eV off; no alloy or metallic compound was checked, and of magnetic compounds only two oxides, whose O vacancies were 0.3 and 0.9 eV too high."}, "notes": ["It is in a ferromagnetic supercell of 64 atoms that repeats every 9.9 Å.", "In the compound the chemical potential of Co is at most its element's, and wherever it is lower, the vacancy costs less by as much.", "The remaining notes are on the crystal's structure and ground state.", "r²SCAN can give a metal moments that are too large, or that the real one lacks, and can choose the wrong order."], "values": {"formation_energy_with_its_atom_put_in_its_element_eV": 0.93, "the_same_with_no_atom_moved_eV": 1.44, "element_as": "ferromagnetic fcc Co (space group Fm-3m, lower in r²SCAN than its usual form)", "change_of_net_moment_muB": -3.0}, "structure": {"cell": {"a": 5.714}, "sites": [["Co", "8c", 0.25, 0.25, 0.25], ["Ti", "4a", 0, 0, 0], ["Si", "4b", 0.5, 0.5, 0.5]], "relaxed_in": "r²SCAN", "starting_structure": "a calculated one from the Materials Project"}, "ground_state": {"method": "r²SCAN", "program": "dft", "energy_above_hull_meV_per_atom": 0, "magnetic_order": "ferromagnetic"}, "notes_on_the_results": {"notes": ["Relaxing moves the nearest atoms: 4 Ti by 0.18 Å inwards; 4 Si by 0.04 Å outwards; 6 Co by 0.03 Å outwards.", "A learned potential (PET-OMat) gave DFT its first guess, and found no other low minimum by pushing the atoms around this vacancy."]}, "run_times": {"this_property": ["The learned potential PET-OMat, relaxations of a supercell with a vacancy (63 atoms, 1 defect position): 23 s on 16 vCPUs (AMD EPYC).", "r²SCAN relaxation in a fixed cell, 2 runs (3×3×3 k-mesh, spin-polarised): 31 s (63 atoms, 3 steps) and 36 s (64 atoms, 4 steps) on 16 vCPUs (AMD EPYC).", "r²SCAN single point, 2 runs (4 atoms, spin-polarised): 5 s (432 k-points) and 8 s (3,456 k-points) on 4 vCPUs (AMD EPYC).", "r²SCAN single point, 2 runs (63 atoms, spin-polarised): 26 s (3×3×3 k-mesh) and 99 s (6×6×6 k-mesh) on 16 vCPUs (AMD EPYC).", "Together these used 58 vCPU-minutes.", "Its runs, timed or not, include those on the perfect crystal, but not any shared ones behind its element's energy."]}}